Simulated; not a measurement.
{"formula": "K3LiNp2Te6", "space_group": "C2/m", "property": "electric field gradients and quadrupole couplings", "method": {"name": "r²SCAN+rVV10", "program": "dft", "known_error": "In our tests on 74 crystals, none a known magnet or with a U, 83 quadrupole couplings lay typically 10% from the measured ones, but small ones can be far off, and in four salts with nearly degenerate d orbitals Fe's Mössbauer splittings were mostly 1.6 to 3 times too large."}, "notes": ["The gradients are for atoms at rest. Vzz is the tensor's principal value of largest size. A coupling is the size of eQVzz/h, for the isotope's tabulated quadrupole moment Q (Stone, IAEA, INDC(NDS)-0833, 2021). A site's number counts its element's sites in the structure's order.", "Spin–orbit coupling is left out, which can move the gradients at and beside Np and Te. In our tests it moved some heavy elements' by next to nothing, and Bi's in Bi₂Se₃ by over half.", "The remaining notes are on the crystal's structure and ground state.", "A partly filled 5f shell has several states in r²SCAN, and a calculation can end in one that is up to 0.1 eV per atom above the lowest, with another gap and another ranking of the magnetic orders.", "The ground state's moments on neptunium are the spins alone, without the orbital moments that spin–orbit coupling brings. The real moments on neptunium, and their order, may be quite different, or they may vanish.", "With moments on an open 5f shell, the gap in r²SCAN+rVV10 was typically one to two thirds of HSE06's in our tests, both without spin–orbit coupling, which may narrow them.", "r²SCAN+rVV10 can choose the wrong magnetic order, or give one to a crystal that really has none."], "caution": "Some of these results are doubtful; see the notes after them.", "values": {"sites": {"K1": {"Vzz_1e21_V_per_m2": -1.2, "asymmetry": 0.14, "isotope": "39K", "quadrupole_coupling_size_MHz": 1.75, "highest_NQR_line_MHz": 0.878}, "K2": {"Vzz_1e21_V_per_m2": -1.0, "asymmetry": 0.25, "isotope": "39K", "quadrupole_coupling_size_MHz": 1.46, "highest_NQR_line_MHz": 0.74}, "Li": {"Vzz_1e21_V_per_m2": 0.01, "asymmetry": 0.31, "Vzz_axis": "at 66° to its shortest bond (to Te)", "isotope": "7Li", "quadrupole_coupling_size_MHz": 0.0096, "highest_NQR_line_MHz": 0.0049}, "Np": {"Vzz_1e21_V_per_m2": null}, "Te1": {"Vzz_1e21_V_per_m2": -2.56, "asymmetry": 0.88}, "Te2": {"Vzz_1e21_V_per_m2": -2.34, "asymmetry": 0.85}}}, "structure": {"cell": {"a": 7.777, "b": 13.465, "c": 8.438, "beta": 107.8}, "sites": [["K", "2a", 0, 0, 0], ["K", "4g", 0, 0.338, 0], ["Li", "2d", 0, 0.5, 0.5], ["Np", "4h", 0, 0.1673, 0.5], ["Te", "4i", 0.2282, 0, 0.7068], ["Te", "8j", 0.2408, 0.3292, 0.7096]], "relaxed_in": "r²SCAN+rVV10", "starting_structure": "a calculated one from the Alexandria database"}, "ground_state": {"method": "r²SCAN+rVV10", "program": "dft", "energy_above_hull_meV_per_atom": 18, "magnetic_order": "antiferromagnetic"}, "notes_on_the_results": {"notes": ["In 10²¹ V/m², Vzz comes out as +4.75 (asymmetry 0.26) at Np. That isn't given as a value, since the f shell may be partly filled, and this calculation can't be relied on for which of its orbitals are filled.", "The gradients are those of the magnetic state, whose order, uneven filling of the orbitals or slight distortion can give a site a gradient or an asymmetry that the structure's symmetry forbids. Where it makes a site's atoms differ, the largest is given. Vzz runs from −2.34 to −2.21 at Te2. An NQR line leaves out the hyperfine field of that order, which would split it.", "Where the asymmetry is near 1, Vzz's sign and axis say little."]}, "run_times": {"this_property": ["r²SCAN+rVV10 single point with electric field gradients (24 atoms, 60 k-points, spin-polarised): 22 min on 32 vCPUs (Intel Xeon)."]}}